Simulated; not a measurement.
{"material": "amorphous Si₇₃Al₂₇ oxynitride with 20% N", "nominal_atomic_percent": {"Al": 10.02, "N": 12.58, "O": 50.32, "Si": 27.08}, "how_its_cells_were_made": "The learned potential PET-MAD-S 1.6 cooled 6 melts of about 98 atoms (starting temperature 3900 to 4300 K) at 85 to 95 K/ps, with its pressure corrected to DFT's, to 45% of their starting temperature, and then to 300 K in a few ps. VASP, in r²SCAN+rVV10 without spin, then relaxed each glass's atoms and volume at 0 K. Springs kept the hot anions from pairing. So fast a quench leaves more disorder than a real glass has, and the composition may really crystallise or unmix.", "cell": "Number 3 of 6. One cell's values scatter about the glass's.", "atoms_in_the_cell": {"Al": 9, "N": 13, "O": 50, "Si": 28}, "structure": {"method": "A learned potential's quench, last relaxed in r²SCAN+rVV10 by our DFT code.", "cubic_cell_side_angstrom": 11.034, "positions_angstrom": {"Al": [[3.9, 9.67, 1.3], [0.87, 1.11, 3.23], [9.77, 8.39, 0.04], [2.91, 10.28, 7.16], [2.42, 7.76, 2.4], [6.5, 5.79, 3.53], [1.25, 5.01, 6.36], [3.64, 5.44, 3.0], [10.71, 7.76, 6.05]], "N": [[6.11, 3.73, 0.25], [2.49, 9.22, 5.61], [7.54, 6.66, 4.75], [9.27, 6.88, 6.82], [10.54, 6.71, 0.56], [3.85, 0.47, 1.5], [10.69, 4.34, 2.22], [5.7, 9.85, 1.84], [10.98, 9.6, 10.14], [10.06, 8.46, 4.51], [6.28, 6.47, 10.67], [0.87, 10.31, 3.47], [8.72, 7.92, 9.56]], "O": [[7.8, 4.51, 6.42], [4.22, 8.21, 10.83], [4.84, 4.77, 6.96], [6.18, 7.14, 2.39], [4.08, 7.14, 6.24], [6.94, 4.31, 2.81], [9.23, 6.58, 2.85], [0.78, 2.74, 4.15], [4.22, 4.08, 2.02], [8.42, 2.85, 1.36], [10.47, 1.57, 2.33], [3.78, 9.54, 8.47], [4.9, 5.21, 4.31], [10.86, 2.09, 8.7], [6.59, 6.71, 7.25], [10.79, 8.57, 7.71], [8.28, 2.13, 7.74], [0.66, 7.46, 2.74], [3.95, 5.23, 10.68], [9.61, 4.23, 8.22], [4.47, 2.71, 5.17], [2.68, 4.57, 5.5], [2.67, 0.71, 4.29], [3.36, 2.65, 10.99], [1.88, 2.32, 2.11], [8.61, 5.11, 10.69], [6.25, 1.71, 2.09], [1.98, 4.98, 2.87], [7.01, 4.31, 8.86], [0.05, 4.19, 10.34], [2.92, 6.97, 3.96], [2.11, 9.04, 0.94], [10.68, 6.34, 9.08], [9.18, 3.04, 4.02], [4.45, 6.96, 8.68], [10.33, 1.91, 6.13], [3.71, 6.74, 1.64], [3.95, 0.48, 6.5], [7.92, 8.91, 3.21], [10.54, 9.41, 1.52], [3.28, 9.26, 3.03], [9.81, 10.93, 7.92], [1.3, 6.85, 6.09], [6.21, 8.9, 9.42], [1.47, 0.5, 0.4], [5.16, 0.44, 4.02], [1.24, 4.25, 7.9], [7.77, 8.51, 0.69], [10.79, 4.58, 5.55], [1.39, 10.65, 7.92]], "Si": [[2.73, 7.55, 5.47], [4.39, 3.86, 0.44], [7.21, 7.91, 10.25], [2.71, 1.49, 0.89], [9.6, 2.93, 2.42], [0.03, 3.7, 8.78], [10.92, 8.99, 3.13], [6.86, 3.16, 1.7], [8.64, 7.65, 3.96], [4.61, 6.61, 0.2], [6.8, 8.62, 2.08], [4.14, 1.14, 5.07], [4.65, 8.5, 9.22], [5.02, 6.35, 7.29], [5.34, 0.42, 2.38], [9.7, 7.38, 8.34], [4.24, 4.26, 5.53], [1.13, 3.69, 2.75], [10.18, 5.55, 10.44], [8.12, 3.76, 7.82], [0.04, 10.04, 8.5], [2.41, 10.09, 4.16], [7.83, 6.16, 6.31], [9.79, 1.48, 7.63], [10.57, 6.11, 2.11], [0.85, 10.0, 0.44], [7.02, 4.89, 10.39], [10.4, 3.12, 5.07]]}}, "density": {"method": "The volume that VASP's r²SCAN+rVV10 gave after the learned potential's quench.", "known_error": "It was 4% from the measured density (root mean square) in 45 oxide glasses and dense films.", "g_per_cm3": 2.49}, "thermal_conductivity": {"method": "Calculated by the harmonic theory of Allen and Feldman, in r²SCAN+rVV10 without spin, by our plane-wave PAW DFT code. That relaxed the cell's atoms again at its volume, to 0.003 eV/Å, and found its force constants by perturbation theory, at 500 eV and Γ. They were interpolated to 4×4×4 wavevectors, with the long-ranged forces of the Born charges. A mode's diffusivity sums its couplings to the others by the heat flux, and we gave that sum's delta function a Gaussian's standard deviation of 1.6 meV, which is four spacings of the lower half of the modes. The modes have Bose–Einstein statistics, and the structure is frozen at every temperature. Anharmonicity, the long free paths of sound waves, any electrons' heat and a film's interfaces are left out.", "known_error": "It usually reads low, and it failed its check on films. For about 55 bulk oxide glasses at room temperature, it gave a median 0.8 of the measured value, and 0.65 to 1.1 for eight in ten. About a quarter of those were measured as diffusivities, which we multiplied by our own heat capacities. For 19 oxide and nitride films the median was 0.8 too, but that range was 0.5 to 1.6, and it predicted the changes between one laboratory's films no better than assuming none. In–Zn and In–Ga–Zn oxides read 0.45 to 0.75, and no oxide of Hf or Zr could be checked. Other temperatures are nearly unchecked, and the cold values can be much lower still, as Si₃N₄'s was at 100 K.", "at_300_k_w_per_m_k": 0.95, "along_x_y_and_z_at_300_k_w_per_m_k": [0.913, 1.02, 0.923], "by_temperature_w_per_m_k": {"100 K": 0.396, "150 K": 0.6, "200 K": 0.752, "250 K": 0.865, "300 K": 0.95, "400 K": 1.07, "500 K": 1.14, "600 K": 1.18}}, "dielectric_response": {"method": "Perturbation theory in r²SCAN+rVV10 by our DFT code, on a shifted 2×2×2 mesh, with the ions' part from the harmonic modes at Γ. One soft mode can dominate that part in a cell.", "known_error": "These weren't themselves checked against measurements. In 356 oxide cells both constants were a median 2% above those of a method in VASP, whose static constant erred by about 25% against measured oxides. That one was 1.6 to 1.8 times too high for five of nine films with much La or Zr, and only 0.4 to 0.6 of the four highest measured constants, those of Nb₂O₅, SrTa₂O₆, LaLuO₃ and a bismuth borate.", "electronic_dielectric_constant": 2.54, "static_dielectric_constant": 5.13, "mean_born_charges_e": {"Al": 2.75, "N": -2.06, "O": -1.72, "Si": 3.15}}, "run_times": ["r²SCAN+rVV10 relaxation, perturbation theory with a field and Allen–Feldman sums in our DFT code (100 atoms): 382 s on 16 vCPUs (AMD EPYC)."]}